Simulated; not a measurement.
{"fragment": "CHCHCHCCH", "formula": "C5H4", "face": "NiSi(010)", "about": "Part of a network of reactions for the thermal atomic layer deposition of NiSi on itself. The slab was cut from the crystal at rev-vdW-DF2's lattice (a = 5.156, b = 3.364, c = 5.600 Å), and is 6.7 Å thick, with its lowest 40% of atoms held and Ni and Si outermost. In rev-vdW-DF2 its surface energy is 16% above that of the lowest face that was tried, (111), at chemical potentials midway between those of the film's equilibria with its two neighbouring solids. In rev-vdW-DF2's tests of this slab with Cl, CO and an adatom, a finer k-mesh than the energies' moved an energy of adsorption by up to 0.01 eV (0.9%), a wider cell (where the site was the same) by 0.05 eV (3.9%), and more held layers by 0.03 eV (2.3%), where the percentages are of those energies' mean size. Large adsorbates in the wide cell also shift the top atoms sideways, by up to 0.5 Å, which those tests don't cover. ", "method": "Plane-wave PAW DFT. rev-vdW-DF2 made the structures and vibrations, from starts that learned potentials proposed, and r²SCAN+rVV10, optB88-vdW and RPBE are single points on those structures. optB88-vdW is close kin to rev-vdW-DF2, so their agreement shows little, and RPBE has no dispersion, so it binds large fragments too weakly. A star marks what is adsorbed. Each fragment is alone in its cell on a clean face, where a film that grows is crowded and rough. Energies are electronic, with no zero-point energy unless they say so. The slab is Ni40Si40, with its lowest 32 atoms held, in a cell of 1.16 nm² by 22.5 Å, with a dipole correction. Its k-mesh is 2×2 shifted for structures and 3×3 shifted for energies, which are extrapolated from a Gaussian smearing of 0.2 eV. Each energy had a search for lower electronic states. rev-vdW-DF2's also tested for a magnet, and the other methods have spin only where it found one. Free molecules and solids were relaxed in rev-vdW-DF2 too, in cells and meshes of their own, and each method has one cutoff for them and the slab. Atoms count as bonded within 1.22 times the sum of their covalent radii plus 0.1 Å, and hollows of different stacking aren't told apart. Wavenumbers are with the slab held still, so by the reduced mass the stretch of a bond to one of its atoms is too low, by up to about half where that atom is much the lighter.", "search": "The learned potential PET-MAD relaxed 112 starts, which were made by docking it at random sites. It then tried 96 changes to the lowest. Another learned potential relaxed 144 more starts. DFT relaxed 5 of the proposed structures.", "known_errors": ["Against 9 binding energies of H, O and small molecules on Ru, Rh and Ir, derived from measurements, the mean absolute error was 0.33 eV (29% of the mean size) in rev-vdW-DF2, 0.49 (43%) in r²SCAN+rVV10, 0.33 (29%) in optB88-vdW and 0.29 (25%) in RPBE. In rev-vdW-DF2, all of them were too strong. RPBE's error is mostly that of NH₃ and two alkanes, which it binds too weakly or not at all. In rev-vdW-DF2, 7 differences between them of over 0.2 eV (0.61 on average) were 25% off, and 100% had the right sign. So rev-vdW-DF2 missed our pass mark (0.2 eV and 25%, with differences under 50% off and 85% right in sign). Trends between faces are barely tested. No measured case had a halogen, a precursor or a large ligand, or was on Mo or a compound.", "A random 75 early fragments were searched again, about three times as hard and from another seed. In rev-vdW-DF2 that found a state over 0.1 eV lower (3% of a mean formation energy) in 6 of them, by at most 0.8 eV. The larger ones among them had had about 50 to 65 starts on PET-MAD, where later ones have 112."], "first_starts_that_became_something_else_on_PET-MAD": {"CH2CHCHCC*": 1, "cyclo[CCHCHCHCH]*": 1}, "formation_energy_eV": {"reaction": "5 CH4(g) → CHCHCHCCH* + 8 H2(g)", "rev-vdW-DF2": 5.14, "r²SCAN+rVV10": 5.57, "optB88-vdW": 5.11, "RPBE": 6.68, "range": "1.57 eV, 28% of their mean size (0.46 eV without RPBE)", "signs": "agree"}, "in_rev-vdW-DF2": {"bonded": "C to 1 Ni and 1 Si; C to 1 Si; C to 1 Ni and 2 Si", "bonds_to_the_slab_Å": {"C1–Si(s)": [1.84], "C1–Ni(s)": [2.28], "C3–Si(s)": [1.93], "C8–Si(s)": [1.94, 2.13], "C8–Ni(s)": [2.3]}, "own_bonds_Å": {"C1–H2": 1.1, "C1–C3": 1.39, "C3–C4": 1.44, "C4–H5": 1.09, "C4–C6": 1.36, "C6–H7": 1.09, "C6–C8": 1.47, "C8–H9": 1.12}, "bader_charge_e": -2.39, "bader_charges_e": {"C1": -0.79, "H2": 0.05, "C3": -0.65, "C4": -0.02, "H5": 0.04, "C6": -0.01, "H7": 0.04, "C8": -1.07, "H9": 0.03}, "work_function_eV": {"clean": 5.01, "with_it": 4.47}, "d_band_centre_of_the_bonded_atoms_when_clean_eV": -1.77, "largest_move_of_a_slab_atom_Å": 0.29, "poses_and_their_eV_above_it_on_the_structures_mesh": [["C to 1 Ni and 1 Si; C to 1 Si; C to 1 Ni and 2 Si", 0.0], ["C to 1 Ni and 1 Si (×2); C to 1 Si", 0.0], ["C to 1 Ni and 1 Si (×2); C to 1 Ni (×2); C to 2 Ni and 1 Si", 0.1], ["C to 2 Si; C to 2 Ni; C to 1 Si", 0.43]], "structure_Å": "C1 0.00 0.00 1.54; H2 0.50 -0.40 2.43; C3 -0.64 1.23 1.60; C4 -0.65 2.10 2.75; H5 -0.30 1.74 3.72; C6 -1.13 3.35 2.55; H7 -1.27 4.06 3.37; C8 -1.44 3.77 1.18; H9 -2.15 4.63 1.17; Si(s) 0.08 -0.85 -0.09; Ni(s) 1.44 0.99 0.07; Si(s) -1.78 1.90 0.20; Si(s) -0.01 4.37 0.02; Ni(s) -3.38 3.55 -0.02"}, "run_times": ["a search for a fragment's poses with the learned potential PET-MAD (89 atoms): 642 s on 16 vCPUs (AMD EPYC).", "relaxations with a learned potential, and not DFT (89 atoms): 20 s on one shared H100.", "rev-vdW-DF2 relaxation of a slab, 6 runs (80 to 89 atoms): 40 to 272 s each on 16 vCPUs (AMD EPYC, Intel Xeon).", "rev-vdW-DF2 single point on a slab, with a search for lower electronic states, 4 runs (80 to 89 atoms): 25 to 931 s each on 16 vCPUs (AMD EPYC, Intel Xeon).", "r²SCAN+rVV10 single point on a slab, with a search for lower electronic states, 2 runs (80 to 89 atoms): 243 to 263 s each on 16 vCPUs (Intel Xeon).", "optB88-vdW single point on a slab, with a search for lower electronic states, 2 runs (80 to 89 atoms): 48 to 241 s each on 16 vCPUs (Intel Xeon).", "RPBE single point on a slab, with a search for lower electronic states, 2 runs (80 to 89 atoms): 28 to 36 s each on 16 vCPUs (AMD EPYC).", "rev-vdW-DF2 force constants of an adsorbate by finite differences in the DFT code, 2 runs (89 atoms): 461 to 1,018 s each on 16 vCPUs (AMD EPYC, Intel Xeon)."]}